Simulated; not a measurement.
{"film": "amorphous InGaZnO₄", "defect": "an oxygen vacancy", "method": "Plane-wave PAW DFT in VASP 6.6.1, with the potentials In_d, Ga_d_GW, Zn, O and H, at 450 eV, in a periodic amorphous cell of about 72 metal atoms, made self-consistent at the one k-point (¼, ¼, ¼). Each run begins with a rough one in PBEsol, which in a charged cell gives a BRMIX warning, as it starts from neutral atoms. Every run is a single point at a structure that r²SCAN relaxed in our DFT code, in a cell that a learned potential had quenched. A defect's structure is a minimum from a search about one site. It needn't be the lowest there, nor its charge the stable one. The cell has one defect for about 100 O, and a uniform background cancels any charge. Its O are matched to the perfect film's by the least movement, which also names any vacant site, and a distance from the defect is from the nearest of that site and its H. The O K edge is the absorption of X-rays by one O's 1s electron, in the dipole approximation, as the mean of three polarisations. The cell is made self-consistent, without spin, with a whole 1s electron or half of one taken from that O and from the cell, in the meta-GGA r²SCAN or LAK. With that density held, the empty levels are found at four special k-points. A line's energy is its level, plus the cost in total energy of the whole hole in the same functional, plus one constant for each method, which puts crystalline ZnO's highest peak at 537.6 eV, the median of seven published spectra, which span 1.1 eV. Lines are Gaussians, 1 eV wide at half height, and there are no vibrations or excitations of a second electron. Everything is for 528 to 548 eV. The edge is where the cross-section first reaches 0.25 Mb, the mean energy is weighted by it, and a peak is a maximum that stands out by 3% of the highest. An initial-state shift is the depth of r²SCAN's 1s level with no hole, less the mean in the perfect cell. For that, the levels of the half of the atoms that lie furthest from the defect are aligned with the perfect cell's. The O is the hydroxyl's, or at a vacancy the one within 4 Å whose level the vacancy changes most, up or down. It's compared with the O at the same site of the perfect film. A film's spectrum would be the mean over all its O. The initial-state shifts aren't corrected for the charged defect's periodic images or background. In, Ga and Zn count as bonded to O within 2.65, 2.35 and 2.5 Å, and to H within 2.45, 2.2 and 2.25, and H to O within 1.3.", "film's_making": "The film is modelled by 8 cubic, periodic and stoichiometric cells of 168 atoms, with no surface and no hydrogen of their own. A learned potential cooled each from a melt, at 10 K/ps from 1,900 to 700 K, at no pressure. r²SCAN relaxed the cells to zero pressure, though a cube keeps a shear stress of about 1 GPa, and aged them: it put a vacancy (neutral, and +2) or a proton at each O, or a hydride beside each metal atom, relaxed, undid that and relaxed again, and kept any form that was over 0.04 eV lower with no O–O or metal–metal bond. A wider search can still find lower ones. A sputtered or ALD film isn't made so, and its structure may differ.", "known_errors": "At three sites in r²SCAN with a whole hole, a 3×3×3 mesh in place of the four k-points changed the cross-section by 1% on average, and moved the edge and peaks by at most 0.1 eV, though a faint peak can come or go. No larger cell was tried, and no second code has repeated a spectrum.", "lab_check": "Six measured peaks of crystalline β-Ga₂O₃, In₂O₃ and Mg(OH)₂ were compared with our nearest ones. On the scale that we had fixed beforehand, from the highest peaks of ZnO and MgO, r²SCAN's with a whole hole were 1.0 eV off on average, or 30% of the peaks' spacing, which misses our bar of 15%. That matched different peaks of MgO, so after seeing the spectra we set the scale here on ZnO alone. On it the miss is 0.5 eV (15%) with a whole hole in either functional, which is no fresh test. Half a hole does as well on the oxides, but gives no separate first peak in the hydroxide. The heights weren't checked, and we found no measured spectrum of a film like these or of a defect.", "series": "O K edges: oxygen vacancies in amorphous InGaZnO₄", "cell": {"name": "cell 4, site 136", "atoms_with_no_defect": "In24 Ga24 Zn24 O96", "side_Å": 12.96, "film's_density_g/cm³": 5.84}, "charge": "+2", "metals_about_the_vacant_site_in_the_perfect_film": "In3Ga", "atoms_within_4_Å_of_the_defect_or_described_below,_by_their_numbers_in_this_cell,_xyz_in_Å": "the vacant site: 0.00 0.00 0.00; In 8: 1.34 -0.79 1.46; O 137: 1.75 -0.99 -0.92; O 117: 1.03 1.27 1.53; Ga 31: 0.76 2.22 -0.04; O 105: -0.67 -1.02 2.14; In 18: -2.20 0.06 1.26; O 132: -0.54 2.19 -1.28; In 17: 0.69 -1.17 -2.73; O 138: -1.84 2.19 1.13; O 165: -3.02 0.51 -0.61; O 77: -1.20 -1.79 -2.35; O 98: 2.40 2.01 -0.96; Ga 44: -2.32 2.22 -0.75; In 21: 3.52 0.20 -0.81; O 157: 2.09 -2.76 1.14; O 123: -1.51 -3.43 0.45; O 136: 1.03 0.62 -3.66; O 163: 0.85 -3.58 -1.13; Ga 42: -1.66 -3.27 -1.36; Ga 39: 2.61 -2.92 -0.72", "about_this_form": ["The film doesn't go back once this defect is undone, so its changes include a lasting rearrangement."], "O": "atom 137", "is": "the most changed O within 4 Å", "neighbours_(and_how_many_O_each_metal_has)": "In at 2.12 Å (4 O), Ga at 2.12 Å (6 O), In at 2.13 Å (6 O), In at 2.42 Å (6 O)", "from_the_defect_Å": 2.21, "in_the_perfect_film": "Ga at 1.90 Å (6 O), In at 2.03 Å (4 O), In at 2.09 Å (6 O)", "moved_from_there_Å": 0.86, "initial-state_shift_in_r²SCAN_eV": 0.34, "of_which_the_change_from_the_perfect_film_eV": 0.91, "absorption_in_the_perfect_film": {"cross-section_in_Mb_at_every_0.5_eV_from_528_eV": {"r²SCAN, whole hole": "0.00 0.00 0.00 0.00 0.01 0.03 0.09 0.21 0.42 0.61 0.66 0.57 0.49 0.63 0.86 0.88 0.75 0.63 0.65 0.68 0.66 0.66 0.68 0.76 0.80 0.73 0.71 0.69 0.63 0.53 0.42 0.34 0.29 0.29 0.29 0.29 0.30 0.30 0.31 0.34 0.35", "r²SCAN, half a hole": "0.00 0.00 0.00 0.01 0.02 0.06 0.15 0.29 0.44 0.57 0.66 0.59 0.48 0.61 0.87 0.94 0.81 0.72 0.72 0.71 0.70 0.70 0.77 0.89 0.97 0.98 0.98 0.93 0.82 0.68 0.53 0.43 0.39 0.38 0.38 0.37 0.35 0.35 0.38 0.39 0.36", "LAK, whole hole": "0.00 0.00 0.00 0.00 0.01 0.03 0.10 0.23 0.44 0.60 0.63 0.53 0.47 0.63 0.88 0.88 0.71 0.60 0.62 0.65 0.64 0.63 0.64 0.71 0.76 0.72 0.70 0.70 0.64 0.52 0.40 0.32 0.28 0.28 0.29 0.29 0.30 0.30 0.31 0.34 0.33"}, "peaks_in_eV_(and_Mb)": {"r²SCAN, whole hole": "532.9 (0.66), 535.2 (0.90), 539.8 (0.80)", "r²SCAN, half a hole": "533.1 (0.66), 535.4 (0.95), 540.8 (0.98), 547.3 (0.39)", "LAK, whole hole": "532.8 (0.64), 535.2 (0.92), 539.9 (0.76)"}, "edge_eV": {"r²SCAN, whole hole": 531.6, "r²SCAN, half a hole": 531.37, "LAK, whole hole": 531.54}, "mean_energy_eV": {"r²SCAN, whole hole": 538.74, "r²SCAN, half a hole": 539.0, "LAK, whole hole": 538.72}}, "absorption_with_the_defect": {"cross-section_in_Mb_at_every_0.5_eV_from_528_eV": {"r²SCAN, whole hole": "0.00 0.00 0.00 0.00 0.01 0.04 0.12 0.32 0.56 0.72 0.85 0.90 0.93 0.97 0.98 0.75 0.57 0.57 0.59 0.57 0.57 0.57 0.57 0.58 0.55 0.48 0.44 0.45 0.45 0.43 0.39 0.32 0.30 0.31 0.30 0.34 0.42 0.45 0.46 0.43 0.36", "r²SCAN, half a hole": "0.00 0.00 0.00 0.00 0.02 0.07 0.19 0.38 0.55 0.70 0.81 0.98 1.08 1.08 1.11 0.97 0.74 0.68 0.72 0.75 0.72 0.70 0.70 0.70 0.64 0.59 0.58 0.57 0.57 0.56 0.47 0.39 0.37 0.35 0.36 0.43 0.48 0.49 0.49 0.44 0.39", "LAK, whole hole": "0.00 0.00 0.00 0.00 0.01 0.05 0.15 0.36 0.58 0.71 0.82 0.88 0.94 0.97 0.94 0.73 0.57 0.55 0.55 0.53 0.53 0.52 0.52 0.53 0.52 0.46 0.42 0.44 0.44 0.44 0.41 0.34 0.31 0.31 0.31 0.36 0.42 0.45 0.46 0.41 0.33"}, "peaks_in_eV_(and_Mb)": {"r²SCAN, whole hole": "534.8 (1.00), 546.9 (0.46)", "r²SCAN, half a hole": "534.9 (1.11), 537.5 (0.75), 546.7 (0.50)", "LAK, whole hole": "534.7 (0.97), 546.9 (0.46)"}, "edge_eV": {"r²SCAN, whole hole": 531.36, "r²SCAN, half a hole": 531.16, "LAK, whole hole": 531.28}, "mean_energy_eV": {"r²SCAN, whole hole": 538.35, "r²SCAN, half a hole": 538.43, "LAK, whole hole": 538.35}}, "change_from_the_perfect_film_eV": {"edge": {"r²SCAN, whole hole": -0.24, "r²SCAN, half a hole": -0.21, "LAK, whole hole": -0.27}, "mean energy": {"r²SCAN, whole hole": -0.38, "r²SCAN, half a hole": -0.58, "LAK, whole hole": -0.37}}, "run_times": ["r²SCAN ground state, with core levels and field gradients, in VASP, 2 runs (167 to 168 atoms): 878 to 1,881 s each on 16 vCPUs (AMD EPYC, Intel Xeon).", "r²SCAN single point with a core hole, and its absorption at that density, in VASP, 2 runs (167 to 168 atoms): 2,070 to 2,504 s each on 16 vCPUs (AMD EPYC, Intel Xeon).", "r²SCAN single point with half a core hole, and its absorption at that density, in VASP, 2 runs (167 to 168 atoms): 2,007 to 2,041 s each on 16 vCPUs (AMD EPYC).", "LAK single point with a core hole, and its absorption at that density, in VASP, 2 runs (167 to 168 atoms): 2,241 to 2,467 s each on 16 vCPUs (AMD EPYC, Intel Xeon).", "LAK ground state, with core levels and field gradients, in VASP, 2 runs (167 to 168 atoms): 869 to 911 s each on 16 vCPUs (AMD EPYC)."]}